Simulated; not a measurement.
{"formula": "CaAg2", "space_group": "Imma", "property": "phonon spectrum", "method": {"name": "harmonic phonons by finite displacements in r²SCAN", "program": "The DFT code for the forces and phonopy 4.13 for the interpolation, with our own scripts for the force constants and sums", "known_error": "In our tests on crystals that r²SCAN makes metals without moments, the entropy at 298 K was typically 2% from the measured one and at worst 13% too low (13 crystals), the highest optical frequency at Γ, without any longitudinal shift, typically 4% and at worst 14% (14), and the zone's boundary wasn't tested."}, "notes": ["The force constants are from frozen waves at 12 distinct wavevectors, on a superlattice that is at least 14 Å across.", "The electrons are smeared by 0.15 eV, which weakens any anomaly that comes from the Fermi surface.", "The sums over the modes are given whether or not the crystal survives to each temperature, and leave out anharmonicity, thermal expansion and the electrons' part.", "The k-points can move a metal's low modes far: in our tests a denser mesh raised one by half in one metal, and made a large imaginary one real in another.", "An instability that the Fermi surface causes between the calculated wavevectors could be missed, as could a weak one to a uniform strain.", "The Debye temperature is that of a Debye spectrum with the same mean frequency, and can lie far from the usual one, which rests on the sound waves.", "The dispersion's lines are in the reciprocal axes of the conventional cell, and run from Γ up to the wave that doubles the primitive cell. A point with * is interpolated, which is least sure for the lowest branches, and can make a real mode imaginary.", "Wavevectors q are in the reciprocal axes of the conventional cell."], "caution": "The crystal's structure or ground state is in some doubt; see the notes after the results.", "values": {"has_imaginary_modes": false, "highest_frequency_cm-1": 193, "optical_frequencies_at_gamma_cm-1": [58, 59, 83, 89, 97, 123, 137, 139, 139, 141, 149, 151, 153, 154, 189], "frequencies_at_zone_boundary_cm-1": {"q = (0, 0, 1)": [28, 55, 55, 60, 63, 91, 96, 104, 119, 121, 124, 126, 133, 147, 147, 153, 166, 189], "q = (1/2, 0, 1/2)": [39, 52, 52, 63, 78, 84, 97, 97, 115, 124, 127, 128, 139, 148, 150, 151, 163, 189], "q = (0, 1/2, 1/2)": [41, 43, 46, 49, 67, 82, 88, 91, 122, 130, 136, 140, 144, 145, 153, 157, 163, 167], "q = (1/2, 1/2, 0)": [43, 43, 56, 56, 79, 79, 99, 99, 117, 117, 134, 134, 148, 148, 150, 150, 169, 169]}, "dispersion_cm-1": {"(ζ, 0, 0)": {"ζ = 0": [0, 0, 0, 58, 59, 83, 89, 97, 123, 137, 139, 139, 141, 149, 151, 153, 154, 189], "ζ = 1/4*": [26, 30, 54, 58, 62, 86, 86, 109, 119, 120, 129, 135, 145, 147, 150, 154, 159, 192], "ζ = 1/2": [38, 51, 57, 58, 78, 80, 97, 103, 110, 124, 132, 133, 137, 143, 148, 155, 162, 191], "ζ = 3/4*": [34, 54, 59, 63, 69, 85, 89, 105, 106, 122, 128, 134, 143, 149, 149, 151, 158, 189], "ζ = 1": [28, 55, 55, 60, 63, 91, 96, 104, 119, 121, 124, 126, 133, 147, 147, 153, 166, 189]}, "(0, ζ, 0)": {"ζ = 0": [0, 0, 0, 58, 59, 83, 89, 97, 123, 137, 139, 139, 141, 149, 151, 153, 154, 189], "ζ = 1/4*": [17, 18, 36, 54, 58, 80, 90, 99, 123, 135, 136, 139, 143, 149, 149, 155, 157, 182], "ζ = 1/2": [30, 34, 49, 54, 58, 86, 91, 101, 124, 128, 130, 133, 148, 148, 149, 161, 164, 167], "ζ = 3/4*": [30, 47, 57, 57, 58, 91, 95, 102, 121, 122, 127, 127, 143, 147, 147, 152, 164, 183], "ζ = 1": [28, 55, 55, 60, 63, 91, 96, 104, 119, 121, 124, 126, 133, 147, 147, 153, 166, 189]}, "(0, 0, ζ)": {"ζ = 0": [0, 0, 0, 58, 59, 83, 89, 97, 123, 137, 139, 139, 141, 149, 151, 153, 154, 189], "ζ = 1/4*": [16, 18, 38, 57, 59, 84, 89, 89, 127, 130, 136, 138, 146, 147, 150, 154, 155, 189], "ζ = 1/2": [28, 37, 56, 58, 70, 75, 88, 90, 121, 129, 130, 140, 141, 142, 149, 155, 160, 190], "ζ = 3/4*": [31, 50, 55, 58, 65, 88, 92, 99, 117, 125, 127, 131, 133, 146, 147, 154, 164, 189], "ζ = 1": [28, 55, 55, 60, 63, 91, 96, 104, 119, 121, 124, 126, 133, 147, 147, 153, 166, 189]}}, "density_of_states": {"bin_width_cm-1": 10, "percent_of_modes": [0, 0, 1, 5, 4, 11, 2, 3, 9, 6, 3, 4, 9, 9, 14, 9, 5, 2, 3, 0]}, "mean_frequency_cm-1": 110, "mean_frequency_by_element_cm-1": {"Ca": 140, "Ag": 95}, "debye_temperature_of_the_mean_frequency_K": 211, "widest_gap_cm-1": 0, "zero_point_energy_meV_per_atom": 20.4, "vibrational_free_energy_meV_per_atom": {"50 K": 19, "100 K": 12, "200 K": -16, "298 K": -56, "600 K": -223, "1000 K": -504}, "vibrational_entropy_J_per_K_mol_atoms": {"50 K": 7.6, "100 K": 18.9, "200 K": 34.2, "298 K": 43.8, "600 K": 61.0, "1000 K": 73.6}, "isochoric_heat_capacity_J_per_K_mol_atoms": {"50 K": 12.1, "100 K": 20.0, "200 K": 23.5, "298 K": 24.3, "600 K": 24.8, "1000 K": 24.9}, "isochoric_specific_heat_at_298_K_J_per_g_K": 0.285, "mean_on_site_force_constant_N_per_m": {"Ca": 48, "Ag": 68}, "rms_displacement_along_one_axis_at_298_K_Å": {"Ca": 0.122, "Ag": 0.131}, "rms_displacement_along_one_axis_at_0_K_Å": {"Ca": 0.057, "Ag": 0.046}, "rms_displacement_by_axis_at_298_K_Å": {"Ca": {"a": 0.128, "b": 0.112, "c": 0.125}, "Ag": {"a": 0.119, "b": 0.148, "c": 0.124}}}, "structure": {"cell": {"a": 4.688, "b": 7.262, "c": 8.118}, "sites": [["Ca", "4e", 0, 0.25, 0.0466], ["Ag", "8h", 0, 0.0519, 0.6624]], "relaxed_in": "r²SCAN", "starting_structure": "a calculated one from the Materials Project"}, "ground_state": {"method": "r²SCAN", "program": "dft", "energy_above_hull_meV_per_atom": 0, "magnetic_order": "none"}, "notes_on_the_results": {"notes": ["The zone's boundary is listed only where a wave doubles the cell. The softest mode there has 98% of its kinetic energy on Ag. Ag moves furthest.", "The spectrum has no gap wider than 6 cm⁻¹.", "The remaining notes are on the crystal's structure and ground state.", "Learned potentials relaxed some other structures of this formula and put them higher, and DFT didn't calculate them, so one may still be lower."]}, "run_times": {"this_property": ["r²SCAN single point, 58 runs: from 23 s (6 atoms, 768 k-points) to 2.5 min (24 atoms, 192 k-points) on 16 vCPUs, summing to 83 min.", "phonopy, phonon spectrum and thermal properties from given force constants (6 atoms): 2 s on 4 vCPUs (AMD EPYC).", "phonopy, phonon density of states from given force constants (6 atoms): 2 s on 4 vCPUs (AMD EPYC).", "phonopy, phonon dispersion from given force constants (6 atoms): 2 s on 4 vCPUs (AMD EPYC).", "Together these used 22 vCPU-hours."]}}